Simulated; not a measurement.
{"formula": "Y2CuAgGa2", "space_group": "P3m1", "property": "optical response and colour of a metal", "method": {"name": "r²SCAN", "program": "dft", "known_error": "In our tests on 21 metals, its reflectance near 633 nm missed the measured one by 4 percentage points in the median, but by 19 to 28 in copper, TiN and AuAl₂, and in an earlier test by 38 in VN."}, "notes": ["The spectrum is that of independent particles, without local fields or spin–orbit coupling. The free electrons' damping isn't calculated, but taken as 0.1 eV. The transitions between bands are smeared by 0.1 eV, and their lifetimes, which would smooth peaks and dips, are left out.", "A reflectance is a flat surface's at normal incidence, and the colour is that of its mirror reflection in daylight. They and ε are means over polarisations. The film is free-standing and has that mean ε, and the sunlight is AM1.5G. The sphere is far smaller than the wavelength, and a value for a range is a mean over photon energy. The dip is the lowest clear local minimum from 390 to 750 nm, and its place is only rough.", "The lowest plasmon is taken as the first energy at which ε₁ rises through zero with an ε₂ under 2, or under 5 if that zero is sharp. The strongest peak of energy loss can lie far higher."], "structure": {"cell": {"a": 4.445, "c": 7.063}, "sites": [["Y", "1a", 0, 0, 0], ["Y", "1a", 0, 0, 0.4864], ["Cu", "1b", "1/3", "2/3", 0.2374], ["Ag", "1b", "1/3", "2/3", 0.7527], ["Ga", "1c", "2/3", "1/3", 0.2614], ["Ga", "1c", "2/3", "1/3", 0.7186]], "relaxed_in": "r²SCAN", "starting_structure": "a calculated one from the Open Quantum Materials Database"}, "values": {"unscreened_plasma_energy_of_free_electrons_eV": 3.74, "least_unscreened_plasma_energy_over_polarisations_eV": 3.47, "polarisation_of_plasmon_and_onset": "along c", "lowest_plasmon_eV": 7.66, "interband_onset_eV": null, "reflectance_percent": {"450 nm": 36, "550 nm": 55, "633 nm": 60, "650 nm": 61}, "permittivity_at_633_nm": {"ε1": -6.7, "ε2": 15}, "dip_in_reflectance": {"wavelength_nm": 420, "reflectance_percent": 33}, "interband_ε2": {"0.5 eV": 52, "0.75 eV": 60, "1 eV": 35, "1.25 eV": 21, "1.5 eV": 17, "2 eV": 14, "3 eV": 6.7, "5 eV": 9.4}, "plasmonic_quality_−ε1/ε2_at_633_nm": 0.44, "colour_CIELAB": {"L*": 79, "a*": -2, "b*": 18, "C*": 18}, "sunlight_absorbed_by_an_opaque_piece_percent": 42, "daylight_through_a_10_nm_film_percent": 35, "width_of_hyperbolic_range_eV": 0.0, "absorption_of_a_small_sphere_in_water_um2_per_um3": {"400 to 700 nm": 24, "700 to 1350 nm": 5.9}, "mean_interband_ε2_from_800_to_2500_nm": 38}, "ground_state": {"method": "r²SCAN", "program": "dft", "energy_above_hull_meV_per_atom": 29, "magnetic_order": "none"}, "notes_on_the_results": {"notes": ["The free electrons' plasma energy is 3.74 eV (3.5 across c and 4.2 along c). The plasmon is given for light polarised along c, where the crystal conducts best. That polarisation's ε₁ first rises through zero at 0.53 eV, but with an ε₂ of 79 that is too damped to count as a plasmon. The lowest zero that is sharp, or has little loss, is the plasmon at 7.66 eV. By axis, the lowest plasmons are: none under 8 eV (a zero at 0.50 eV is too damped) across c and 7.66 eV (a zero at 0.53 eV is too damped) along c.", "Up to 8 eV, the mean ε₂ of the transitions between bands has local peaks of 62 at 0.7 eV, 25 at 1.7 eV and 11 at 3.9 eV. For light polarised along c, the ε₂ of the transitions between bands is already over 1 at 0.3 eV, the lowest energy that is looked at, so no onset is given. A clear window, in which it stays under 1 just above the plasmon, is looked for only where the plasmon lies under 5 eV.", "At 633 nm, depending on the polarisation, it reflects 61% across c and 58% along c, a contrast of 2 points by the unrounded values.", "Between 0.5 and 5 eV, a small sphere of it in water absorbs with its most prominent peak at 2.63 eV, where its cross-section for each volume is 35 μm² per μm³ and ε is −0.62 + 6.2i for the polarisation that absorbs most. By 5 eV that cross-section has risen further, to 60. The sphere's plasmon needs ε₁ near −3.5 and a small ε₂.", "From 2.68 eV to 4.47 eV, ε₁ is negative for one polarisation and positive for another, and that is the widest of several such stretches. But to count as hyperbolic it has to be larger in size than ε₂ in both, and no such range is 0.05 eV wide. Within that stretch it comes nearest at 2.82 eV, where ε is 1.9 + 5.6i across c and −2.9 + 9.0i along c."]}, "run_times": {"this_property": ["r²SCAN single point with independent-particle optics (6 atoms, 600 k-points, 90 bands, k·p interpolation between the k-points): 1.7 min on 4 vCPUs (AMD EPYC)."]}}